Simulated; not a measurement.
{"formula": "SrGe2", "space_group": "Pnma", "property": "spin–orbit splittings at the band edges", "method": {"name": "r²SCAN with spin–orbit coupling", "program": "dft", "known_error": "In our tests on 11 semiconductors with no atom heavier than tellurium, r²SCAN's split-off energies were typically 5% under the measured ones (in Carrier and Wei, arXiv:cond-mat/0403409), while its gaps are usually too narrow, and its spin splittings have had only one test against measurement (Sakano et al., arXiv:1205.3005)."}, "notes": ["The bands, and so the gap, were made self-consistent with spin–orbit coupling, with no atom moved.", "The crystal has an inversion, which with time reversal keeps every level twofold, so no band's spins are split.", "Coordinates of k are in the reciprocal axes of the conventional cell.", "The remaining notes are on the crystal's structure and ground state.", "A real form can lie above another if it is made at high pressure or temperature. DFT can also misrank two forms, as r²SCAN puts rutile above anatase, and hcp Co above bcc."], "structure": {"cell": {"a": 8.783, "b": 6.586, "c": 11.247}, "sites": [["Sr", "4c", 0.0139, 0.25, 0.1964], ["Sr", "4c", 0.3489, 0.25, 0.9063], ["Ge", "4c", 0.199, 0.25, 0.4538], ["Ge", "4c", 0.436, 0.25, 0.5892], ["Ge", "8d", 0.1966, 0.0573, 0.6485]], "relaxed_in": "r²SCAN", "starting_structure": "a calculated one from the Materials Project"}, "values": {"r²SCAN_gap_without_the_coupling_eV": 0.63, "r²SCAN_gap_with_the_coupling_eV": 0.64, "valence_top_at": "near k = (0, 0.33, 0)", "conduction_bottom_at": "zone-boundary point k = (0, 0.5, 0.5)", "valence_spin_splitting_meV": 0, "valence_spin_splitting_coefficient_α_eV_Å": 0, "conduction_spin_splitting_meV": 0, "conduction_spin_splitting_coefficient_α_eV_Å": 0}, "ground_state": {"method": "r²SCAN", "program": "dft", "energy_above_hull_meV_per_atom": 16, "magnetic_order": "none"}, "notes_on_the_results": {"notes": ["Without the coupling, neither edge is a threefold level that lies clear of the other bands, so no split-off energy is given.", "The remaining notes are on the crystal's structure and ground state.", "The crystal lies 16 meV per atom above another structure of this formula, a measured one (COD 7221212) in space group P-3m1.", "At its size, the gap in r²SCAN is typically 20 to 40% too narrow, by our tests, and can be under half the real one."]}, "run_times": {"this_property": ["r²SCAN+SOC single point with band energies (24 atoms, 24 k-points, with a search for the band edges over many further k-points): 61 s on 16 vCPUs (AMD EPYC)."]}}